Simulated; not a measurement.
{"formula": "LiTlY2Cl8", "space_group": "P2/m", "property": "refractive index and optical absorption", "method": {"name": "r²SCAN+rVV10 by independent particles, moved to HSE06's gap, without excitons, local fields, phonons or spin–orbit coupling", "program": "dft", "known_error": "In our tests on 54 crystals with direct gaps over 1.2 eV, it missed the refractive index measured below the gap by 3% on average, while Abbe numbers were about a quarter too high, and absorption near the edge was often only half the measured."}, "notes": ["If p, d or f levels of Tl form a band edge, spin–orbit coupling mixes them, which can brighten a weak or forbidden transition, though not one that parity forbids, and can shrink the spread between polarisations.", "The onsets share the error of HSE06's gap. In our tests on 150 semiconductors to which it gave 1 to 4 eV, HSE06 missed the measured gap by 0.3 eV on average, and was up to about 1 eV too narrow in ionic ones.", "In our tests on five halides of Tl or Pb, HSE06's gap with the coupling was 0.4 to 1.0 eV narrower than the measured one.", "Coordinates of k are in the reciprocal axes of the conventional cell.", "The remaining notes are on the crystal's structure and ground state.", "The gap of a halide in r²SCAN+rVV10 is typically 25 to 35% too narrow, by our tests."], "structure": {"cell": {"a": 6.294, "b": 8.224, "c": 6.511, "beta": 94.92}, "sites": [["Li", "1a", 0, 0, 0], ["Tl", "1b", 0, 0.5, 0], ["Y", "2l", 0.5, 0.2405, 0.5], ["Cl", "2m", 0.2668, 0, 0.6467], ["Cl", "2n", 0.276, 0.5, 0.619], ["Cl", "4o", 0.2566, 0.211, 0.1615]], "relaxed_in": "r²SCAN+rVV10", "starting_structure": "a calculated one from the Alexandria database"}, "values": {"refractive_index_at_long_wavelengths": 1.8, "electronic_permittivity": 3.24, "refractive_index_at_589_nm": 1.84, "refractive_index_at_589_nm_by_polarisation": {"at 37° from a": 1.79, "along b": 1.86, "at 42° from c": 1.87}, "birefringence_at_long_wavelengths": 0.072, "birefringence_at_589_nm": 0.081, "abbe_number": 30, "onset_of_direct_absorption_at_1_per_μm_eV": 4.38, "onset_above_band_gap_eV": 0.38, "onset_of_direct_absorption_at_10_per_μm_eV": 5.16, "direct_absorption_at_589_nm_per_μm": 0, "efficiency_of_an_ideal_solar_cell_0.5_μm_thick_by_direct_absorption_percent": 0.0}, "ground_state": {"method": "r²SCAN+rVV10", "program": "dft", "energy_above_hull_meV_per_atom": 84, "magnetic_order": "none"}, "notes_on_the_results": {"notes": ["Every transition is moved up by 0.73 eV, which makes the least direct gap 4.38 eV, as in HSE06. The band gap in HSE06 is 4.00 eV, and without phonons nothing is absorbed between the two.", "The transition across r²SCAN+rVV10's least direct gap, at a point near k = (0.37, 0.31, −0.12), is weak: its Kane energy 2|p|²/m is 0.12 eV, as a mean over polarisations. The first transition at that point whose mean Kane energy is 1 eV or more lies 1.94 eV higher.", "Some polarisation reaches 1 per μm at 4.38 eV, and at 4.47 eV all of them do, a spread of 0.09 eV. The first polarisation lies at 36° from a and the last along b, 90° apart.", "Up to 11 eV, the mean ε₂, smoothed by 0.1 eV, has peaks of 1.2 at 5.4 eV, 4.5 at 6.8 eV and 3.7 at 9.4 eV."]}, "run_times": {"this_property": ["HSE06 single point with band energies (12 atoms, 20 k-points, bands at 10 k-points): 17 s on 16 vCPUs (Intel Xeon).", "r²SCAN+rVV10 single point with independent-particle optics (12 atoms, 60 k-points, 117 bands, k·p interpolation between the k-points): 85 s on 4 vCPUs (Intel Xeon).", "r²SCAN+rVV10 single point with independent-particle optics (12 atoms, 60 k-points, 1 k-point for the optics, 40 empty bands): 39 s on 4 vCPUs (Intel Xeon).", "Together these used 13 vCPU-minutes."]}}